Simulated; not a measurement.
{"material": "amorphous Hf₀.₈Al₀.₂O₁.₆₃N₀.₁₈ on 4H-SiC", "family": "amorphous insulators on GaN and silicon carbide", "design": {"channel": "4H-SiC", "host": "Hf", "guest": "Al", "share": 0.2, "nitrogen": 0.1}, "what": "one periodic stack of amorphous Hf₀.₈Al₀.₂O₁.₆₃N₀.₁₈ and 4H-SiC(0001), with two interfaces", "formula": "Al7Hf28C120H24N7O68Si120", "method": "Quenched from the melt with the learned potential PET-MAD, and partly relaxed in r²SCAN with the channel's inner planes held. The barriers use this stack's line-up, HSE06 edges for the channel, and dielectric-dependent PBE0 edges for the vibrating glass. The channel is two mirrored halves, whose backs are capped with hydrogen and face each other across a gap.", "check_against_measurements": {"summary": "Barriers for holes were compared with 18 photoemission values from three groups, mostly of simple oxides on GaN. A change of insulator within one group's values was 0.63 eV off, against 1.03 eV for predicting no change, but among the metal oxides alone it was hardly better than predicting no change. Barriers for electrons failed the same check (1.6 eV off, no better than no change), and oxynitrides, the interface's own dipole and the other properties are unchecked.", "properties": {"barrier for holes": {"bar": "missed, with an error in a change of 0.63 eV, where 0.5 was allowed and predicting no change gives 1.03", "least_change_taken_as_resolved": "0.65 eV"}}, "failed": {"barrier for electrons": "an error in a change of 1.63 eV, against a bar of 0.50 and 1.60 for predicting no change"}}, "known_limit": "Against 12 measured cases on GaN and SiC, ten of this method's conduction edges were within about 0.8 eV, as often high as low. MgO's was about 3 eV too low, and that of an oxide of Al and Ti 1.5 eV too high. So a change in the barrier for electrons between insulators was no better than predicting none.", "caveats": ["By our own rule, a cell is partly crystallised if its cations' strongest Bragg peak is over half a perfect crystal's. Glassy ones have 0.15 to 0.4 of it, and some lie between.", "The hybrid's gaps of these glasses can miss those of real films by about 2 eV either way. Silica's is 9.9 eV against a measured 8.9 (Afanas'ev and Stesmans, 2000), and MgO's barriers on GaN are 2.3 eV for holes and 0.1 for electrons, against a measured 1.2 and 2.8 (Supardan and colleagues, 2019)."], "against_photoemission": "This very pair wasn't compared. In the check's HfO₂ on 4H-SiC, the insulator's conduction edge over the channel's valence edge is 0.23 eV above one group's measured value, and the barrier for holes is 0.57 eV above one group's measured value. Nitrogen moves the valence edge, and this design may miss by another amount.", "quench_ps": 13.8, "partly_crystallised": false, "strongest_bragg_peak_of_the_cations": 0.337, "barriers_ev": {"electrons": 0.868, "holes": 1.384}, "r2scan_gap_at_one_k_point_ev": 3.019, "largest_force_left_ev_angstrom": 0.052, "structure_from_learned_potential": {"lattice_angstrom": [[9.228, 5.328, 0.0], [-9.228, 5.328, 0.0], [0.0, 0.0, 43.435]], "sites_fractional": [["Si", 0.0001, 0.5023, 0.6317], ["Si", 0.1644, 0.8373, 0.6311], ["Si", 0.0063, 0.0094, 0.6306], ["Si", 0.1717, 0.3378, 0.6323], ["Si", 0.3328, 0.6757, 0.6311], ["Si", 0.3362, 0.1704, 0.6301], ["Si", 0.4992, 0.5125, 0.6329], ["Si", 0.6687, 0.8424, 0.6315], ["Si", 0.4985, 0.0071, 0.6301], ["Si", 0.67, 0.3455, 0.6325], ["Si", 0.8375, 0.6781, 0.6301], ["Si", 0.8336, 0.1697, 0.6302], ["C", 0.1649, 0.671, 0.617], ["C", 0.332, 0.0022, 0.6162], ["C", 0.1714, 0.1732, 0.6161], ["C", 0.3327, 0.5077, 0.6172], ["C", 0.5008, 0.8405, 0.6166], ["C", 0.5015, 0.3419, 0.6177], ["C", 0.6685, 0.6744, 0.617], ["C", 0.8368, 0.0053, 0.6164], ["C", 0.667, 0.1743, 0.6171], ["C", 0.836, 0.5081, 0.617], ["C", 0.0026, 0.8409, 0.6161], ["C", 0.0025, 0.3361, 0.6174], ["Si", 0.1661, 0.6671, 0.5732], ["Si", 0.3329, 1.0, 0.5727], ["Si", 0.1675, 0.168, 0.5728], ["Si", 0.3331, 0.5011, 0.5735], ["Si", 0.5001, 0.8344, 0.573], ["Si", 0.5004, 0.3353, 0.5736], ["Si", 0.6667, 0.6678, 0.5733], ["Si", 0.8339, 0.0007, 0.573], ["Si", 0.6665, 0.1682, 0.5732], ["Si", 0.8335, 0.5011, 0.5733], ["Si", 0.0004, 0.8344, 0.5727], ["Si", 0.0007, 0.3337, 0.5734], ["C", 0.1667, 0.5, 0.5586], ["C", 0.3333, 0.8333, 0.5586], ["C", 0.1667, 1.0, 0.5586], ["C", 0.3333, 0.3333, 0.5586], ["C", 0.5, 0.6667, 0.5586], ["C", 0.5, 0.1667, 0.5586], ["C", 0.6667, 0.5, 0.5586], ["C", 0.8333, 0.8333, 0.5586], ["C", 0.6667, 1.0, 0.5586], ["C", 0.8333, 0.3333, 0.5586], ["C", 0.0, 0.6667, 0.5586], ["C", 0.0, 0.1667, 0.5586], ["Si", 0.1667, 0.5, 0.515], ["Si", 0.3333, 0.8333, 0.515], ["Si", 0.1667, 1.0, 0.515], ["Si", 0.3333, 0.3333, 0.515], ["Si", 0.5, 0.6667, 0.515], ["Si", 0.5, 0.1667, 0.515], ["Si", 0.6667, 0.5, 0.515], ["Si", 0.8333, 0.8333, 0.515], ["Si", 0.6667, 1.0, 0.515], ["Si", 0.8333, 0.3333, 0.515], ["Si", 0.0, 0.6667, 0.515], ["Si", 0.0, 0.1667, 0.515], ["C", 0.1667, 0.6667, 0.5005], ["C", 0.3333, 0.0, 0.5005], ["C", 0.1667, 0.1667, 0.5005], ["C", 0.3333, 0.5, 0.5005], ["C", 0.5, 0.8333, 0.5005], ["C", 0.5, 0.3333, 0.5005], ["C", 0.6667, 0.6667, 0.5005], ["C", 0.8333, 0.0, 0.5005], ["C", 0.6667, 0.1667, 0.5005], ["C", 0.8333, 0.5, 0.5005], ["C", 0.0, 0.8333, 0.5005], ["C", 0.0, 0.3333, 0.5005], ["Si", 0.1667, 0.6667, 0.457], ["Si", 0.3333, 0.0, 0.457], ["Si", 0.1667, 0.1667, 0.457], ["Si", 0.3333, 0.5, 0.457], ["Si", 0.5, 0.8333, 0.457], ["Si", 0.5, 0.3333, 0.457], ["Si", 0.6667, 0.6667, 0.457], ["Si", 0.8333, 0.0, 0.457], ["Si", 0.6667, 0.1667, 0.457], ["Si", 0.8333, 0.5, 0.457], ["Si", 0.0, 0.8333, 0.457], ["Si", 0.0, 0.3333, 0.457], ["C", 1.0, 0.5, 0.4426], ["C", 0.1667, 0.8333, 0.4426], ["C", 0.0, 0.0, 0.4426], ["C", 0.1667, 0.3333, 0.4426], ["C", 0.3333, 0.6667, 0.4426], ["C", 0.3333, 0.1667, 0.4426], ["C", 0.5, 0.5, 0.4426], ["C", 0.6667, 0.8333, 0.4426], ["C", 0.5, 1.0, 0.4426], ["C", 0.6667, 0.3333, 0.4426], ["C", 0.8333, 0.6667, 0.4426], ["C", 0.8333, 0.1667, 0.4426], ["Si", 1.0, 0.5, 0.399], ["Si", 0.1667, 0.8333, 0.399], ["Si", 0.0, 0.0, 0.399], ["Si", 0.1667, 0.3333, 0.399], ["Si", 0.3333, 0.6667, 0.399], ["Si", 0.3333, 0.1667, 0.399], ["Si", 0.5, 0.5, 0.399], ["Si", 0.6667, 0.8333, 0.399], ["Si", 0.5, 1.0, 0.399], ["Si", 0.6667, 0.3333, 0.399], ["Si", 0.8333, 0.6667, 0.399], ["Si", 0.8333, 0.1667, 0.399], ["C", 0.1667, 0.6667, 0.3845], ["C", 0.3333, 0.0, 0.3845], ["C", 0.1667, 0.1667, 0.3845], ["C", 0.3333, 0.5, 0.3845], ["C", 0.5, 0.8333, 0.3845], ["C", 0.5, 0.3333, 0.3845], ["C", 0.6667, 0.6667, 0.3845], ["C", 0.8333, 0.0, 0.3845], ["C", 0.6667, 0.1667, 0.3845], ["C", 0.8333, 0.5, 0.3845], ["C", 0.0, 0.8333, 0.3845], ["C", 0.0, 0.3333, 0.3845], ["H", 0.1667, 0.6667, 0.3599], ["H", 0.3333, 0.0, 0.3599], ["H", 0.1667, 0.1667, 0.3599], ["H", 0.3333, 0.5, 0.3599], ["H", 0.5, 0.8333, 0.3599], ["H", 0.5, 0.3333, 0.3599], ["H", 0.6667, 0.6667, 0.3599], ["H", 0.8333, 0.0, 0.3599], ["H", 0.6667, 0.1667, 0.3599], ["H", 0.8333, 0.5, 0.3599], ["H", 0.0, 0.8333, 0.3599], ["H", 0.0, 0.3333, 0.3599], ["Si", 0.9965, 0.4961, 0.0011], ["Si", 0.1584, 0.8248, 0.9957], ["Si", 0.9991, 0.0025, 0.0027], ["Si", 0.159, 0.3311, 0.0014], ["Si", 0.3306, 0.6592, 0.9978], ["Si", 0.3301, 0.1649, 0.0016], ["Si", 0.4985, 0.4984, 0.0004], ["Si", 0.6635, 0.8338, 0.9994], ["Si", 0.4957, 0.9958, 0.9982], ["Si", 0.6631, 0.3294, 0.0003], ["Si", 0.8322, 0.6634, 0.9992], ["Si", 0.8274, 0.1624, 0.0024], ["C", 0.1654, 0.6641, 0.0129], ["C", 0.3275, 0.9942, 0.0125], ["C", 0.1656, 0.168, 0.0157], ["C", 0.3303, 0.4959, 0.0144], ["C", 0.4952, 0.8298, 0.0134], ["C", 0.4978, 0.3319, 0.0149], ["C", 0.6662, 0.6663, 0.0133], ["C", 0.8299, 0.9972, 0.0155], ["C", 0.6598, 0.1618, 0.0147], ["C", 0.8304, 0.4979, 0.0145], ["C", 0.9977, 0.8313, 0.0137], ["C", 0.9949, 0.3308, 0.0158], ["Si", 0.1671, 0.6671, 0.0571], ["Si", 0.332, 0.998, 0.0571], ["Si", 0.1669, 0.1673, 0.0587], ["Si", 0.3329, 0.4996, 0.0579], ["Si", 0.4988, 0.8328, 0.0573], ["Si", 0.4997, 0.3332, 0.0582], ["Si", 0.6669, 0.6669, 0.0575], ["Si", 0.8323, 0.999, 0.0585], ["Si", 0.6648, 0.1654, 0.0581], ["Si", 0.8328, 0.4999, 0.058], ["Si", 0.9999, 0.8325, 0.0576], ["Si", 0.9994, 0.3333, 0.0587], ["C", 0.1667, 0.5, 0.0723], ["C", 0.3333, 0.8333, 0.0723], ["C", 0.1667, 1.0, 0.0723], ["C", 0.3333, 0.3333, 0.0723], ["C", 0.5, 0.6667, 0.0723], ["C", 0.5, 0.1667, 0.0723], ["C", 0.6667, 0.5, 0.0723], ["C", 0.8333, 0.8333, 0.0723], ["C", 0.6667, 1.0, 0.0723], ["C", 0.8333, 0.3333, 0.0723], ["C", 0.0, 0.6667, 0.0723], ["C", 0.0, 0.1667, 0.0723], ["Si", 0.1667, 0.5, 0.1159], ["Si", 0.3333, 0.8333, 0.1159], ["Si", 0.1667, 1.0, 0.1159], ["Si", 0.3333, 0.3333, 0.1159], ["Si", 0.5, 0.6667, 0.1159], ["Si", 0.5, 0.1667, 0.1159], ["Si", 0.6667, 0.5, 0.1159], ["Si", 0.8333, 0.8333, 0.1159], ["Si", 0.6667, 1.0, 0.1159], ["Si", 0.8333, 0.3333, 0.1159], ["Si", 0.0, 0.6667, 0.1159], ["Si", 0.0, 0.1667, 0.1159], ["C", 0.1667, 0.6667, 0.1305], ["C", 0.3333, 0.0, 0.1305], ["C", 0.1667, 0.1667, 0.1305], ["C", 0.3333, 0.5, 0.1305], ["C", 0.5, 0.8333, 0.1305], ["C", 0.5, 0.3333, 0.1305], ["C", 0.6667, 0.6667, 0.1305], ["C", 0.8333, 0.0, 0.1305], ["C", 0.6667, 0.1667, 0.1305], ["C", 0.8333, 0.5, 0.1305], ["C", 0.0, 0.8333, 0.1305], ["C", 0.0, 0.3333, 0.1305], ["Si", 0.1667, 0.6667, 0.1739], ["Si", 0.3333, 0.0, 0.1739], ["Si", 0.1667, 0.1667, 0.1739], ["Si", 0.3333, 0.5, 0.1739], ["Si", 0.5, 0.8333, 0.1739], ["Si", 0.5, 0.3333, 0.1739], ["Si", 0.6667, 0.6667, 0.1739], ["Si", 0.8333, 0.0, 0.1739], ["Si", 0.6667, 0.1667, 0.1739], ["Si", 0.8333, 0.5, 0.1739], ["Si", 0.0, 0.8333, 0.1739], ["Si", 0.0, 0.3333, 0.1739], ["C", 1.0, 0.5, 0.1883], ["C", 0.1667, 0.8333, 0.1883], ["C", 0.0, 0.0, 0.1883], ["C", 0.1667, 0.3333, 0.1883], ["C", 0.3333, 0.6667, 0.1883], ["C", 0.3333, 0.1667, 0.1883], ["C", 0.5, 0.5, 0.1883], ["C", 0.6667, 0.8333, 0.1883], ["C", 0.5, 1.0, 0.1883], ["C", 0.6667, 0.3333, 0.1883], ["C", 0.8333, 0.6667, 0.1883], ["C", 0.8333, 0.1667, 0.1883], ["Si", 1.0, 0.5, 0.2319], ["Si", 0.1667, 0.8333, 0.2319], ["Si", 0.0, 0.0, 0.2319], ["Si", 0.1667, 0.3333, 0.2319], ["Si", 0.3333, 0.6667, 0.2319], ["Si", 0.3333, 0.1667, 0.2319], ["Si", 0.5, 0.5, 0.2319], ["Si", 0.6667, 0.8333, 0.2319], ["Si", 0.5, 1.0, 0.2319], ["Si", 0.6667, 0.3333, 0.2319], ["Si", 0.8333, 0.6667, 0.2319], ["Si", 0.8333, 0.1667, 0.2319], ["C", 0.1667, 0.6667, 0.2464], ["C", 0.3333, 0.0, 0.2464], ["C", 0.1667, 0.1667, 0.2464], ["C", 0.3333, 0.5, 0.2464], ["C", 0.5, 0.8333, 0.2464], ["C", 0.5, 0.3333, 0.2464], ["C", 0.6667, 0.6667, 0.2464], ["C", 0.8333, 0.0, 0.2464], ["C", 0.6667, 0.1667, 0.2464], ["C", 0.8333, 0.5, 0.2464], ["C", 0.0, 0.8333, 0.2464], ["C", 0.0, 0.3333, 0.2464], ["H", 0.1667, 0.6667, 0.271], ["H", 0.3333, 0.0, 0.271], ["H", 0.1667, 0.1667, 0.271], ["H", 0.3333, 0.5, 0.271], ["H", 0.5, 0.8333, 0.271], ["H", 0.5, 0.3333, 0.271], ["H", 0.6667, 0.6667, 0.271], ["H", 0.8333, 0.0, 0.271], ["H", 0.6667, 0.1667, 0.271], ["H", 0.8333, 0.5, 0.271], ["H", 0.0, 0.8333, 0.271], ["H", 0.0, 0.3333, 0.271], ["O", 0.8038, 0.5952, 0.8493], ["O", 0.0944, 0.1803, 0.8492], ["O", 0.5087, 0.8579, 0.7145], ["Hf", 0.6752, 0.5492, 0.6947], ["O", 0.0518, 0.3124, 0.7836], ["O", 0.8487, 0.6997, 0.6689], ["O", 0.1388, 0.8625, 0.7296], ["N", 0.1384, 0.8081, 0.9555], ["N", 0.6767, 0.3639, 0.6726], ["O", 0.4348, 0.8555, 0.8235], ["Hf", 0.5305, 0.3486, 0.9311], ["Hf", 0.2948, 0.8428, 0.7034], ["O", 0.9912, 0.4847, 0.6689], ["O", 0.0173, 0.3005, 0.7239], ["Hf", 0.06, 0.3462, 0.8295], ["O", 0.673, 0.4538, 0.9014], ["Al", 0.23, 0.0279, 0.7571], ["Hf", 0.9925, 0.8722, 0.7022], ["O", 0.3365, 0.157, 0.6684], ["O", 0.9228, 0.4567, 0.9093], ["O", 0.839, 0.6904, 0.7285], ["O", 0.1399, 0.098, 0.7238], ["Hf", 0.6442, 0.5899, 0.8209], ["O", 0.6428, 0.9396, 0.8701], ["Hf", 0.8721, 0.3326, 0.7001], ["Hf", 0.1124, 0.0097, 0.824], ["O", 0.4222, 0.1632, 0.9093], ["O", 0.9563, 0.7196, 0.9042], ["O", 0.4847, 0.5569, 0.7878], ["Hf", 0.3232, 0.971, 0.9293], ["O", 0.9882, 0.4864, 0.9632], ["O", 0.5444, 0.8145, 0.7715], ["Hf", 0.4629, 0.4118, 0.7552], ["O", 0.8203, 0.1592, 0.9653], ["O", 0.8126, 0.911, 0.9114], ["Hf", 0.5796, 0.0132, 0.7534], ["O", 0.7972, 0.7311, 0.7877], ["O", 0.656, 0.3291, 0.9631], ["O", 0.0692, 0.0429, 0.7807], ["Hf", 0.9334, 0.2975, 0.9325], ["O", 0.3627, 0.2139, 0.7742], ["Al", 0.4114, 0.5618, 0.9353], ["O", 0.6413, 0.4084, 0.7316], ["Hf", 0.4233, 0.7483, 0.8678], ["O", 0.2254, 0.6895, 0.8578], ["Hf", 0.9425, 0.8601, 0.9341], ["O", 0.9165, 0.9053, 0.8541], ["Hf", 0.8343, 0.5588, 0.7644], ["O", 0.397, 0.0292, 0.733], ["O", 0.3293, 0.6941, 0.669], ["Hf", 0.1214, 0.497, 0.7553], ["O", 0.6628, 0.8446, 0.9621], ["O", 0.0112, 0.0236, 0.965], ["Al", 0.2294, 0.2143, 0.6912], ["O", 0.9565, 0.436, 0.8451], ["O", 0.0902, 0.8244, 0.8422], ["Hf", 0.5038, 0.2466, 0.8138], ["O", 0.2351, 0.6593, 0.7245], ["O", 0.866, 0.9425, 0.7238], ["O", 0.0364, 0.2158, 0.9065], ["O", 0.8151, 0.1575, 0.6682], ["O", 0.4178, 0.8903, 0.9035], ["Hf", 0.7216, 0.8048, 0.7549], ["Al", 0.4423, 0.6919, 0.801], ["Hf", 0.1856, 0.1996, 0.9343], ["O", 0.7814, 0.0306, 0.7668], ["O", 0.2307, 0.9356, 0.7929], ["O", 0.5684, 0.111, 0.7915], ["O", 0.3353, 0.6363, 0.9608], ["O", 0.396, 0.3062, 0.7133], ["O", 0.5016, 0.4995, 0.9621], ["O", 0.188, 0.3297, 0.6698], ["Hf", 0.6369, 0.0581, 0.8324], ["O", 0.0304, 0.0204, 0.6681], ["Al", 0.9762, 0.6136, 0.9364], ["O", 0.9234, 0.4688, 0.7367], ["Al", 0.6486, 0.0019, 0.6875], ["N", 0.5038, 0.542, 0.6717], ["O", 0.5026, 0.4085, 0.8439], ["Hf", 0.7841, 0.41, 0.8699], ["N", 0.6268, 0.2238, 0.8489], ["O", 0.5354, 0.6916, 0.8365], ["O", 0.847, 0.664, 0.9605], ["O", 0.2522, 0.6051, 0.7941], ["Al", 0.9386, 0.7562, 0.8655], ["Hf", 0.621, 0.9292, 0.9238], ["O", 0.4949, 0.0144, 0.6694], ["O", 0.5808, 0.6318, 0.7283], ["Hf", 0.8827, 0.0584, 0.8753], ["Hf", 0.9882, 0.1349, 0.7514], ["O", 0.3272, 0.1693, 0.9634], ["O", 0.6687, 0.8649, 0.6686], ["N", 0.6795, 0.1519, 0.7176], ["N", 0.6493, 0.4353, 0.791], ["O", 0.1338, 0.0085, 0.9135], ["O", 0.7693, 0.1415, 0.9074], ["O", 0.2581, 0.4569, 0.8504], ["O", 0.301, 0.4688, 0.7389], ["N", 0.3489, 0.3814, 0.913], ["Hf", 0.3142, 0.3213, 0.8657], ["Hf", 0.197, 0.75, 0.8155], ["O", 0.491, 0.9902, 0.9593], ["O", 0.1577, 0.8395, 0.6697], ["O", 0.5002, 0.7035, 0.9084], ["O", 0.0233, 0.6132, 0.7858], ["Hf", 0.4062, 0.6175, 0.7044], ["Hf", 0.5214, 0.2138, 0.7019], ["O", 0.309, 0.1478, 0.8396], ["O", 0.853, 0.1483, 0.8358], ["O", 0.1352, 0.3217, 0.9633]]}, "structure_after_r2scan": {"lattice_angstrom": [[9.228, 5.328, 0.0], [-9.228, 5.328, 0.0], [0.0, 0.0, 43.435]], "sites_fractional": [["Si", 0.001, 0.4995, 0.6316], ["Si", 0.166, 0.8346, 0.6308], ["Si", 0.0068, 0.006, 0.6305], ["Si", 0.1735, 0.335, 0.6322], ["Si", 0.3343, 0.6728, 0.6311], ["Si", 0.3371, 0.1676, 0.63], ["Si", 0.5011, 0.5097, 0.6327], ["Si", 0.67, 0.8398, 0.6311], ["Si", 0.5, 0.0041, 0.6299], ["Si", 0.6708, 0.342, 0.6322], ["Si", 0.8388, 0.6751, 0.6298], ["Si", 0.835, 0.167, 0.6298], ["C", 0.1662, 0.6684, 0.617], ["C", 0.3335, 0.0001, 0.6162], ["C", 0.172, 0.1704, 0.616], ["C", 0.334, 0.5054, 0.6172], ["C", 0.5017, 0.8378, 0.6164], ["C", 0.5021, 0.3391, 0.6176], ["C", 0.67, 0.6722, 0.6168], ["C", 0.8379, 0.0029, 0.6161], ["C", 0.6682, 0.1716, 0.6169], ["C", 0.8371, 0.5055, 0.6169], ["C", 0.0037, 0.8383, 0.616], ["C", 0.004, 0.334, 0.6173], ["Si", 0.1662, 0.6666, 0.5733], ["Si", 0.3331, 0.9995, 0.5727], ["Si", 0.1676, 0.1675, 0.5729], ["Si", 0.3333, 0.5007, 0.5735], ["Si", 0.5002, 0.8339, 0.573], ["Si", 0.5004, 0.3348, 0.5736], ["Si", 0.667, 0.6675, 0.5733], ["Si", 0.8343, 0.0002, 0.5729], ["Si", 0.6666, 0.1677, 0.5731], ["Si", 0.8337, 0.5007, 0.5733], ["Si", 0.0006, 0.834, 0.5727], ["Si", 0.0011, 0.3333, 0.5734], ["C", 0.1667, 0.5, 0.5586], ["C", 0.3333, 0.8333, 0.5586], ["C", 0.1667, 1.0, 0.5586], ["C", 0.3333, 0.3333, 0.5586], ["C", 0.5, 0.6667, 0.5586], ["C", 0.5, 0.1667, 0.5586], ["C", 0.6667, 0.5, 0.5586], ["C", 0.8333, 0.8333, 0.5586], ["C", 0.6667, 1.0, 0.5586], ["C", 0.8333, 0.3333, 0.5586], ["C", 0.0, 0.6667, 0.5586], ["C", 0.0, 0.1667, 0.5586], ["Si", 0.1667, 0.5, 0.515], ["Si", 0.3333, 0.8333, 0.515], ["Si", 0.1667, 1.0, 0.515], ["Si", 0.3333, 0.3333, 0.515], ["Si", 0.5, 0.6667, 0.515], ["Si", 0.5, 0.1667, 0.515], ["Si", 0.6667, 0.5, 0.515], ["Si", 0.8333, 0.8333, 0.515], ["Si", 0.6667, 1.0, 0.515], ["Si", 0.8333, 0.3333, 0.515], ["Si", 0.0, 0.6667, 0.515], ["Si", 0.0, 0.1667, 0.515], ["C", 0.1667, 0.6667, 0.5005], ["C", 0.3333, 0.0, 0.5005], ["C", 0.1667, 0.1667, 0.5005], ["C", 0.3333, 0.5, 0.5005], ["C", 0.5, 0.8333, 0.5005], ["C", 0.5, 0.3333, 0.5005], ["C", 0.6667, 0.6667, 0.5005], ["C", 0.8333, 0.0, 0.5005], ["C", 0.6667, 0.1667, 0.5005], ["C", 0.8333, 0.5, 0.5005], ["C", 0.0, 0.8333, 0.5005], ["C", 0.0, 0.3333, 0.5005], ["Si", 0.1667, 0.6667, 0.457], ["Si", 0.3333, 0.0, 0.457], ["Si", 0.1667, 0.1667, 0.457], ["Si", 0.3333, 0.5, 0.457], ["Si", 0.5, 0.8333, 0.457], ["Si", 0.5, 0.3333, 0.457], ["Si", 0.6667, 0.6667, 0.457], ["Si", 0.8333, 0.0, 0.457], ["Si", 0.6667, 0.1667, 0.457], ["Si", 0.8333, 0.5, 0.457], ["Si", 0.0, 0.8333, 0.457], ["Si", 0.0, 0.3333, 0.457], ["C", 1.0, 0.5, 0.4426], ["C", 0.1667, 0.8333, 0.4426], ["C", 0.0, 0.0, 0.4426], ["C", 0.1667, 0.3333, 0.4426], ["C", 0.3333, 0.6667, 0.4426], ["C", 0.3333, 0.1667, 0.4426], ["C", 0.5, 0.5, 0.4426], ["C", 0.6667, 0.8333, 0.4426], ["C", 0.5, 1.0, 0.4426], ["C", 0.6667, 0.3333, 0.4426], ["C", 0.8333, 0.6667, 0.4426], ["C", 0.8333, 0.1667, 0.4426], ["Si", 1.0, 0.5, 0.399], ["Si", 0.1667, 0.8333, 0.399], ["Si", 0.0, 0.0, 0.399], ["Si", 0.1667, 0.3333, 0.399], ["Si", 0.3333, 0.6667, 0.399], ["Si", 0.3333, 0.1667, 0.399], ["Si", 0.5, 0.5, 0.399], ["Si", 0.6667, 0.8333, 0.399], ["Si", 0.5, 1.0, 0.399], ["Si", 0.6667, 0.3333, 0.399], ["Si", 0.8333, 0.6667, 0.399], ["Si", 0.8333, 0.1667, 0.399], ["C", 0.1667, 0.6667, 0.3845], ["C", 0.3333, 0.0, 0.3845], ["C", 0.1667, 0.1667, 0.3845], ["C", 0.3333, 0.5, 0.3845], ["C", 0.5, 0.8333, 0.3845], ["C", 0.5, 0.3333, 0.3845], ["C", 0.6667, 0.6667, 0.3845], ["C", 0.8333, 0.0, 0.3845], ["C", 0.6667, 0.1667, 0.3845], ["C", 0.8333, 0.5, 0.3845], ["C", 0.0, 0.8333, 0.3845], ["C", 0.0, 0.3333, 0.3845], ["H", 0.1667, 0.6667, 0.3599], ["H", 0.3333, 0.0, 0.3599], ["H", 0.1667, 0.1667, 0.3599], ["H", 0.3333, 0.5, 0.3599], ["H", 0.5, 0.8333, 0.3599], ["H", 0.5, 0.3333, 0.3599], ["H", 0.6667, 0.6667, 0.3599], ["H", 0.8333, 0.0, 0.3599], ["H", 0.6667, 0.1667, 0.3599], ["H", 0.8333, 0.5, 0.3599], ["H", 0.0, 0.8333, 0.3599], ["H", 0.0, 0.3333, 0.3599], ["Si", 0.9967, 0.4937, 0.0012], ["Si", 0.1587, 0.8225, 0.9956], ["Si", 0.9991, 0.0001, 0.0024], ["Si", 0.159, 0.3287, 0.0011], ["Si", 0.331, 0.657, 0.9976], ["Si", 0.3312, 0.1634, 0.0013], ["Si", 0.499, 0.4965, 0.0003], ["Si", 0.6637, 0.8319, 0.9995], ["Si", 0.4963, 0.9943, 0.9984], ["Si", 0.6636, 0.328, 0.0003], ["Si", 0.8321, 0.661, 0.9994], ["Si", 0.8273, 0.1605, 0.0021], ["C", 0.1658, 0.6621, 0.0128], ["C", 0.3281, 0.9929, 0.0124], ["C", 0.166, 0.1658, 0.0154], ["C", 0.3305, 0.4938, 0.0142], ["C", 0.4952, 0.8281, 0.0133], ["C", 0.4982, 0.3304, 0.0148], ["C", 0.6661, 0.6644, 0.0133], ["C", 0.8305, 0.9958, 0.0154], ["C", 0.6605, 0.1606, 0.0147], ["C", 0.8308, 0.496, 0.0145], ["C", 0.9977, 0.8295, 0.0136], ["C", 0.9951, 0.3286, 0.0157], ["Si", 0.1672, 0.6667, 0.057], ["Si", 0.332, 0.9977, 0.057], ["Si", 0.1669, 0.167, 0.0585], ["Si", 0.3327, 0.499, 0.0578], ["Si", 0.4987, 0.8324, 0.0572], ["Si", 0.4997, 0.333, 0.0581], ["Si", 0.667, 0.6666, 0.0575], ["Si", 0.8324, 0.9988, 0.0584], ["Si", 0.6649, 0.1652, 0.058], ["Si", 0.8328, 0.4995, 0.058], ["Si", 0.9998, 0.8322, 0.0575], ["Si", 0.9993, 0.3328, 0.0586], ["C", 0.1667, 0.5, 0.0723], ["C", 0.3333, 0.8333, 0.0723], ["C", 0.1667, 1.0, 0.0723], ["C", 0.3333, 0.3333, 0.0723], ["C", 0.5, 0.6667, 0.0723], ["C", 0.5, 0.1667, 0.0723], ["C", 0.6667, 0.5, 0.0723], ["C", 0.8333, 0.8333, 0.0723], ["C", 0.6667, 1.0, 0.0723], ["C", 0.8333, 0.3333, 0.0723], ["C", 0.0, 0.6667, 0.0723], ["C", 0.0, 0.1667, 0.0723], ["Si", 0.1667, 0.5, 0.1159], ["Si", 0.3333, 0.8333, 0.1159], ["Si", 0.1667, 1.0, 0.1159], ["Si", 0.3333, 0.3333, 0.1159], ["Si", 0.5, 0.6667, 0.1159], ["Si", 0.5, 0.1667, 0.1159], ["Si", 0.6667, 0.5, 0.1159], ["Si", 0.8333, 0.8333, 0.1159], ["Si", 0.6667, 1.0, 0.1159], ["Si", 0.8333, 0.3333, 0.1159], ["Si", 0.0, 0.6667, 0.1159], ["Si", 0.0, 0.1667, 0.1159], ["C", 0.1667, 0.6667, 0.1305], ["C", 0.3333, 0.0, 0.1305], ["C", 0.1667, 0.1667, 0.1305], ["C", 0.3333, 0.5, 0.1305], ["C", 0.5, 0.8333, 0.1305], ["C", 0.5, 0.3333, 0.1305], ["C", 0.6667, 0.6667, 0.1305], ["C", 0.8333, 0.0, 0.1305], ["C", 0.6667, 0.1667, 0.1305], ["C", 0.8333, 0.5, 0.1305], ["C", 0.0, 0.8333, 0.1305], ["C", 0.0, 0.3333, 0.1305], ["Si", 0.1667, 0.6667, 0.1739], ["Si", 0.3333, 0.0, 0.1739], ["Si", 0.1667, 0.1667, 0.1739], ["Si", 0.3333, 0.5, 0.1739], ["Si", 0.5, 0.8333, 0.1739], ["Si", 0.5, 0.3333, 0.1739], ["Si", 0.6667, 0.6667, 0.1739], ["Si", 0.8333, 0.0, 0.1739], ["Si", 0.6667, 0.1667, 0.1739], ["Si", 0.8333, 0.5, 0.1739], ["Si", 0.0, 0.8333, 0.1739], ["Si", 0.0, 0.3333, 0.1739], ["C", 1.0, 0.5, 0.1883], ["C", 0.1667, 0.8333, 0.1883], ["C", 0.0, 0.0, 0.1883], ["C", 0.1667, 0.3333, 0.1883], ["C", 0.3333, 0.6667, 0.1883], ["C", 0.3333, 0.1667, 0.1883], ["C", 0.5, 0.5, 0.1883], ["C", 0.6667, 0.8333, 0.1883], ["C", 0.5, 1.0, 0.1883], ["C", 0.6667, 0.3333, 0.1883], ["C", 0.8333, 0.6667, 0.1883], ["C", 0.8333, 0.1667, 0.1883], ["Si", 1.0, 0.5, 0.2319], ["Si", 0.1667, 0.8333, 0.2319], ["Si", 0.0, 0.0, 0.2319], ["Si", 0.1667, 0.3333, 0.2319], ["Si", 0.3333, 0.6667, 0.2319], ["Si", 0.3333, 0.1667, 0.2319], ["Si", 0.5, 0.5, 0.2319], ["Si", 0.6667, 0.8333, 0.2319], ["Si", 0.5, 1.0, 0.2319], ["Si", 0.6667, 0.3333, 0.2319], ["Si", 0.8333, 0.6667, 0.2319], ["Si", 0.8333, 0.1667, 0.2319], ["C", 0.1667, 0.6667, 0.2464], ["C", 0.3333, 0.0, 0.2464], ["C", 0.1667, 0.1667, 0.2464], ["C", 0.3333, 0.5, 0.2464], ["C", 0.5, 0.8333, 0.2464], ["C", 0.5, 0.3333, 0.2464], ["C", 0.6667, 0.6667, 0.2464], ["C", 0.8333, 0.0, 0.2464], ["C", 0.6667, 0.1667, 0.2464], ["C", 0.8333, 0.5, 0.2464], ["C", 0.0, 0.8333, 0.2464], ["C", 0.0, 0.3333, 0.2464], ["H", 0.1667, 0.6667, 0.271], ["H", 0.3333, 0.0, 0.271], ["H", 0.1667, 0.1667, 0.271], ["H", 0.3333, 0.5, 0.271], ["H", 0.5, 0.8333, 0.271], ["H", 0.5, 0.3333, 0.271], ["H", 0.6667, 0.6667, 0.271], ["H", 0.8333, 0.0, 0.271], ["H", 0.6667, 0.1667, 0.271], ["H", 0.8333, 0.5, 0.271], ["H", 0.0, 0.8333, 0.271], ["H", 0.0, 0.3333, 0.271], ["O", 0.8101, 0.5795, 0.8489], ["O", 0.0954, 0.1605, 0.8498], ["O", 0.5121, 0.8516, 0.7145], ["Hf", 0.6786, 0.5415, 0.6948], ["O", 0.0587, 0.303, 0.783], ["O", 0.849, 0.6926, 0.6686], ["O", 0.1424, 0.8546, 0.7293], ["N", 0.1383, 0.805, 0.9553], ["N", 0.6763, 0.3572, 0.6722], ["O", 0.4382, 0.8454, 0.8239], ["Hf", 0.5328, 0.3455, 0.9309], ["Hf", 0.2978, 0.8341, 0.703], ["O", 0.9929, 0.4811, 0.6688], ["O", 0.0226, 0.2912, 0.7231], ["Hf", 0.0601, 0.3234, 0.829], ["O", 0.6773, 0.4429, 0.9011], ["Al", 0.2343, 0.0181, 0.7569], ["Hf", 0.9971, 0.864, 0.7013], ["O", 0.3385, 0.1531, 0.6682], ["O", 0.9316, 0.4528, 0.9091], ["O", 0.8452, 0.682, 0.7284], ["O", 0.148, 0.0932, 0.7234], ["Hf", 0.6484, 0.578, 0.8213], ["O", 0.6475, 0.9319, 0.8703], ["Hf", 0.879, 0.3263, 0.7], ["Hf", 0.1138, 0.9934, 0.8236], ["O", 0.4251, 0.1597, 0.9089], ["O", 0.9595, 0.7118, 0.9043], ["O", 0.4909, 0.548, 0.7882], ["Hf", 0.3259, 0.967, 0.929], ["O", 0.989, 0.4817, 0.9633], ["O", 0.5551, 0.8081, 0.7723], ["Hf", 0.469, 0.4031, 0.7555], ["O", 0.8197, 0.1546, 0.9649], ["O", 0.8145, 0.9031, 0.912], ["Hf", 0.5863, 0.0047, 0.7529], ["O", 0.8037, 0.7204, 0.788], ["O", 0.6569, 0.3264, 0.9631], ["O", 0.0738, 0.0321, 0.7803], ["Hf", 0.9367, 0.2912, 0.9325], ["O", 0.3667, 0.2037, 0.7736], ["Al", 0.4115, 0.5563, 0.9355], ["O", 0.6474, 0.4007, 0.7317], ["Hf", 0.4297, 0.7413, 0.8683], ["O", 0.23, 0.671, 0.8576], ["Hf", 0.947, 0.8534, 0.9343], ["O", 0.9155, 0.8876, 0.8541], ["Hf", 0.8393, 0.549, 0.7644], ["O", 0.4009, 0.0212, 0.733], ["O", 0.3327, 0.6888, 0.669], ["Hf", 0.1279, 0.4897, 0.7553], ["O", 0.6632, 0.841, 0.9623], ["O", 0.0128, 0.018, 0.9646], ["Al", 0.2369, 0.2136, 0.6915], ["O", 0.9598, 0.4142, 0.8458], ["O", 0.0949, 0.8111, 0.8427], ["Hf", 0.5084, 0.2341, 0.8134], ["O", 0.2384, 0.6508, 0.7242], ["O", 0.8732, 0.934, 0.7237], ["O", 0.0359, 0.2053, 0.9063], ["O", 0.818, 0.1533, 0.6677], ["O", 0.421, 0.8857, 0.9033], ["Hf", 0.7304, 0.7973, 0.7552], ["Al", 0.4492, 0.6827, 0.8012], ["Hf", 0.1869, 0.1949, 0.9341], ["O", 0.7886, 0.0241, 0.7657], ["O", 0.2315, 0.9214, 0.7926], ["O", 0.573, 0.1003, 0.7911], ["O", 0.3358, 0.6331, 0.9605], ["O", 0.4054, 0.3048, 0.7128], ["O", 0.5029, 0.4962, 0.962], ["O", 0.1926, 0.3258, 0.6696], ["Hf", 0.6417, 0.0454, 0.8317], ["O", 0.0298, 0.0126, 0.6679], ["Al", 0.9803, 0.6081, 0.9365], ["O", 0.9289, 0.4593, 0.737], ["Al", 0.6522, 0.9974, 0.6873], ["N", 0.5088, 0.538, 0.6716], ["O", 0.5073, 0.3949, 0.8438], ["Hf", 0.789, 0.3961, 0.8701], ["N", 0.633, 0.2114, 0.8481], ["O", 0.5392, 0.6808, 0.837], ["O", 0.8479, 0.6594, 0.9606], ["O", 0.2626, 0.6024, 0.7924], ["Al", 0.9412, 0.7418, 0.8654], ["Hf", 0.6243, 0.926, 0.9241], ["O", 0.4975, 0.0097, 0.6693], ["O", 0.5864, 0.6258, 0.7284], ["Hf", 0.8849, 0.0432, 0.8752], ["Hf", 0.996, 0.1275, 0.7507], ["O", 0.3298, 0.1669, 0.963], ["O", 0.6702, 0.8608, 0.6682], ["N", 0.6849, 0.1459, 0.7173], ["N", 0.6509, 0.4245, 0.7905], ["O", 0.1377, 0.0036, 0.9133], ["O", 0.7714, 0.1372, 0.9071], ["O", 0.262, 0.4339, 0.847], ["O", 0.3064, 0.4609, 0.7387], ["N", 0.3502, 0.3777, 0.9125], ["Hf", 0.3176, 0.3047, 0.8652], ["Hf", 0.2017, 0.7371, 0.8157], ["O", 0.4906, 0.9881, 0.9594], ["O", 0.161, 0.8346, 0.6694], ["O", 0.5047, 0.6979, 0.9089], ["O", 0.0267, 0.5988, 0.7863], ["Hf", 0.4116, 0.6107, 0.7044], ["Hf", 0.5247, 0.2054, 0.7017], ["O", 0.3114, 0.1338, 0.8383], ["O", 0.8561, 0.127, 0.8344], ["O", 0.1353, 0.3165, 0.9629]]}, "definitions": "The barrier for holes is the channel's valence edge less the insulator's, and that for electrons is the insulator's conduction edge less the channel's. By our own rule, the glass's valence edge passes over one filled level for every 20 anions, which in oxides usually puts it 0.2 to 0.7 eV under the highest, and with nitrogen can put it further. Its conduction edge passes over up to as many empty levels that are spread over fewer than ten atoms.", "run_times": ["r²SCAN and HSE06 on the channel's crystal (8 atoms): 8 s on 16 vCPUs (Intel Xeon).", "melt, quench and vibrations of the glass with PET-MAD, 6 runs (104 atoms): 1,847 to 2,560 s each on 4 vCPUs (AMD EPYC).", "r²SCAN relaxation of the glass in the DFT code, 6 runs (104 atoms): 311 to 890 s each on 16 vCPUs (Intel Xeon).", "levels of the glass in the DFT code, once with HSE06 and twice with dielectric-dependent PBE0, 6 runs (104 atoms): 558 to 690 s each on 16 vCPUs (Intel Xeon).", "melt and quench of the insulator on the channel with PET-MAD, 10 runs (278 atoms): 797 to 2,827 s each on 16 vCPUs (AMD EPYC, Intel Xeon).", "r²SCAN relaxation of the stack in the DFT code, 10 runs (374 atoms): 244 to 750 s each on 16 vCPUs (Intel Xeon)."]}